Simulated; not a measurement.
{"title": "Ligand's swap with surface hydrogen, on Ge(100)-(2×1), with one H on each dimer atom: Sn(NMe₂)₄ swaps NMe₂ for the hydrogen of Ge–H", "sort": "ligand's swap with surface hydrogen", "process": "Steps of this sort occur in area-selective deposition. These molecules and this surface are one of many combinations that were calculated for comparison, and need not be a working process.", "equation": "Ge–H* + Sn(NMe₂)₄ → Ge–NMe₂* + SnH(NMe₂)₃", "notation": "A star marks what is bound to the surface. NMe₂ is dimethylamido.", "surface": "Ge(100)-(2×1), with one H on each dimer atom", "molecules": ["Sn(NMe₂)₄, tetrakis(dimethylamido)tin (TDMASn)"], "series": [{"series": "on several surfaces: Sn(NMe₂)₄ swaps NMe₂ for the hydrogen of X–H", "what_changes": "the surface", "here": "Ge(100)-(2×1), with one H on each dimer atom"}, {"series": "on Ge(100)-(2×1), with one H on each dimer atom: M(NMe₂)₄ swaps NMe₂ for the hydrogen of Ge–H", "what_changes": "the central atom M", "here": "Sn"}], "method": {"slab": "The slab was cut from the bulk crystal, with 7 atomic layers and an H-capped back. The lowest 2 layers and their H are held. The cell has r²SCAN+rVV10's own lattice constants. For this record DFT relaxed all but the 32 held atoms of the slab's 80 (Ge₅₆H₂₄), in a periodic cell of 11.31 by 11.31 Å at 90° (1.28 nm²) that is 30 Å high.", "dft": "Plane-wave PAW DFT in our DFT code, with a cutoff of 510 eV (around which the plane waves fade out), a 2×2 mesh of k-points shifted from Γ by 0.5 and 0.5 of a step, Gaussian smearing of 0.01 eV and a dipole correction. Each gas is one molecule in a box, at the same cutoff. Structures were converged on r²SCAN+rVV10's own forces, to 0.03 eV/Å unless a doubt says otherwise, by our optimiser, in which a learned potential only chooses the next point. Each energy is then a single point with a search for lower electronic states, magnetic ones included. The values in HSE06-D3(BJ), rev-vdW-DF2 and RPBE are such single points on r²SCAN+rVV10's structures, and not those methods' own minima or saddles. RPBE has no dispersion term, so can put a state that dispersion binds, as it does a large adsorbed molecule, far too high.", "search": "Paths were searched with the potential PET-MAD (PET-MAD-S 1.6, learned from r²SCAN without spin), with D3(BJ) added. From 2 choices of reacting atoms it relaxed 291 poses with the bonds half made, tried to climb from 9 of them to saddles, and drove the bonds from 78 other starts, and found 6 paths, repeats included. A second learned potential made 120 further searches for saddles and relaxed 200 poses of the adsorbed gas. 4 of the lowest paths were then tried in DFT. The record gives one that runs downhill from the gas if there is one, and otherwise the lowest, preferring those without side reactions. Each saddle has a negative curvature in DFT, and was followed down on both sides. A lower path, or another reaction altogether, may exist. Any barrier between the gas and the path's start wasn't searched for in DFT.", "clusters": "A value “on a cluster” is the slab's in HSE06-D3(BJ), plus the named method's less HSE06-D3(BJ)'s on C8H34Ge4N4Sn, which is cut from each structure around the reacting atoms, with H on its 8 cut bonds. A gas is its own cluster. Those runs are our DFT code's, all-electron and scalar-relativistic, with the functionals in x2c-TZVPPall with added diffuse functions, and with no counterpoise correction. Whatever the cluster leaves out, such as most of a molecule's binding by dispersion, stays the hybrid's. As a test of the cut, the change from r²SCAN+rVV10 to HSE06-D3(BJ) in the barrier differs by 0.01 eV between cluster and slab, or 1% of that value.", "zero_point_terms": "They are harmonic, from the vibrations of 19 atoms at and around the reacting bonds, with all the others held. Each is for r²SCAN+rVV10's own states, and needn't suit a method whose value is between others. None is given for a value whose free molecule isn't wholly among those atoms.", "warnings": "The optimiser's points go through the program's interface for dynamics, which can warn of a trajectory's energy whenever the search jumps to an unrelated structure. A real change of electronic state at a given structure shows against its single point, and is then listed as a doubt."}, "known_errors": ["This sort of step hasn't been checked against measurements. Where 17 of our saddles' energies from the gas were set against experiments, mostly for small molecules on silicon and metals, r²SCAN+rVV10 was off by 0.38 eV on average (70% of their mean size), and too low in 16. On the same structures the error was 0.30 eV (55%) in rev-vdW-DF2, 0.28 eV (51%) in RPBE.", "In 97 random steps of this kind, searched with one potential, a second search with twice the tries found a path more than 0.1 eV lower, or one with no barrier, in 16, where barriers averaged 0.9 eV. Three slower ones hadn't ended, and neither search can find a mechanism that wasn't among its routes.", "On our structures, mostly of non-metals, VASP's single points repeated 133 of r²SCAN+rVV10's barriers to 0.008 eV on average (1% of their mean size), and 159 reaction energies to 0.012 eV (1%). A finer k-mesh moved such values by under 0.01 eV on average (under 1%), and by 0.17 eV at most.", "Energies are electronic ones, extrapolated to no smearing, with no zero-point, thermal or entropy terms and no spin–orbit coupling. They hold for this slab and coverage, and the slab's size wasn't varied for this case."], "reacting_bonds": {"site_and_mechanism": "at a GeH bonded to three Ge", "bonds_to_form": ["Ge50–N83", "Sn81–H74"], "bonds_to_break": ["Ge50–H74"], "bonds_free_to_break_or_stay": ["Sn81–N83"]}, "outcome": "One saddle was found on the path.", "values": [{"quantity": "barrier", "definition": "The energy of the saddle less that of the adsorbed complex. The path itself starts 0.10 eV above the latter, and no barrier between those two was calculated.", "eV": {"r²SCAN+rVV10": 0.8, "HSE06-D3(BJ)": 0.89, "rev-vdW-DF2": 0.7, "RPBE": 1.06, "ωB97M-V on a cluster": 0.97}, "agreement": "The slab's 3 methods with dispersion span 0.19 eV, or 24% of r²SCAN+rVV10's value.", "zero_point_term_to_add_eV": {"r²SCAN+rVV10": -0.01}}, {"quantity": "saddle's energy from the gas", "definition": "The energy of the saddle less that of the reactants apart. It's negative where the saddle lies below the gas's level.", "eV": {"r²SCAN+rVV10": 0.08, "HSE06-D3(BJ)": 0.02, "rev-vdW-DF2": 0.09, "RPBE": 1.74, "ωB97M-V on a cluster": 0.14}, "agreement": "The slab's 3 methods with dispersion agree on the sign, and span 0.07 eV. RPBE, without dispersion, has the same sign as r²SCAN+rVV10."}, {"quantity": "reverse barrier", "definition": "The energy of the saddle less that of the path's end.", "eV": {"r²SCAN+rVV10": 0.78, "HSE06-D3(BJ)": 0.86, "rev-vdW-DF2": 0.69, "RPBE": 0.71, "ωB97M-V on a cluster": 0.98}, "agreement": "The slab's 3 methods with dispersion span 0.17 eV, or 22% of r²SCAN+rVV10's value.", "zero_point_term_to_add_eV": {"r²SCAN+rVV10": -0.02}}, {"quantity": "largest rise", "definition": "Each method's own largest rise from one state to a later one, between the reactants and the products, among the states that it calculated. In r²SCAN+rVV10 it's from the adsorbed complex to the saddle.", "eV": {"r²SCAN+rVV10": 0.8, "HSE06-D3(BJ)": 0.89, "rev-vdW-DF2": 0.7, "RPBE": 1.74, "ωB97M-V on a cluster": 0.97}, "agreement": "The slab's 3 methods with dispersion span 0.19 eV, or 24% of r²SCAN+rVV10's value.", "zero_point_term_to_add_eV": {"r²SCAN+rVV10": -0.01}}, {"quantity": "adsorption energy", "definition": "The energy of the adsorbed complex less that of the reactants apart. It's negative where the gas binds, before it reacts. Only places near the reacting sites were searched.", "eV": {"r²SCAN+rVV10": -0.72, "HSE06-D3(BJ)": -0.88, "rev-vdW-DF2": -0.61, "RPBE": 0.68, "ωB97M-V on a cluster": -0.84}, "agreement": "The slab's 3 methods with dispersion agree on the sign, and span 0.27 eV, or 38% of r²SCAN+rVV10's value. RPBE, without dispersion, has the opposite sign to r²SCAN+rVV10."}, {"quantity": "reaction energy", "definition": "The energy of the products apart less that of the reactants apart. It's negative where the step releases energy. The surface after was relaxed from this path's end, and may not be in its lowest form.", "eV": {"r²SCAN+rVV10": -0.17, "HSE06-D3(BJ)": -0.22, "rev-vdW-DF2": -0.2, "RPBE": 0.04, "ωB97M-V on a cluster": -0.18}, "agreement": "The slab's 3 methods with dispersion agree on the sign, and span 0.05 eV, or 29% of r²SCAN+rVV10's value. RPBE, without dispersion, has the opposite sign to r²SCAN+rVV10."}, {"quantity": "reaction energy before anything leaves", "definition": "The energy of the path's end less that of the reactants apart.", "eV": {"r²SCAN+rVV10": -0.7, "HSE06-D3(BJ)": -0.84, "rev-vdW-DF2": -0.6, "RPBE": 1.02, "ωB97M-V on a cluster": -0.85}, "agreement": "The slab's 3 methods with dispersion agree on the sign, and span 0.24 eV, or 34% of r²SCAN+rVV10's value. RPBE, without dispersion, has the opposite sign to r²SCAN+rVV10."}, {"quantity": "desorption energy of what leaves", "definition": "The energy of the products apart less that of the path's end. It includes the surface's relaxation afterwards, and no barrier to it was searched for.", "eV": {"r²SCAN+rVV10": 0.53, "HSE06-D3(BJ)": 0.62, "rev-vdW-DF2": 0.4, "RPBE": -0.98, "ωB97M-V on a cluster": 0.67}, "agreement": "The slab's 3 methods with dispersion agree on the sign, and span 0.22 eV, or 42% of r²SCAN+rVV10's value. RPBE, without dispersion, has the opposite sign to r²SCAN+rVV10."}], "notes": ["A separate search over sites and conformers found no product of this equation alone that lies more than 0.05 eV below this path's.", "No rate is given, since the barrier or the vibrations that were calculated don't support one."], "states": {"about": "All of these are r²SCAN+rVV10's, unless a key names another method. An atom's number is its place in the cell, and a bonded neighbour is any atom within about 1.3 times the sum of the covalent radii, which at a saddle can be a mere contact. Energies count from the surface before the step, with any arriving gas far away. An imaginary wavenumber is from DFT's curvature along a direction that the optimiser's model gave, so its size is a lower limit. Stiff vibrations are the harmonic ones above 1300 cm⁻¹, of the atoms around the reacting bonds alone. Bader's charges are left out where their basins were doubtful, and on a slab with covalent bonds between like atoms, where their signs can mislead. Löwdin's are on another scale, and are too positive by the electrons that their orbitals miss, as their mean shows. A slab's gap and edges are those of the whole thin slab at its k-points, surface states and underside included, so they aren't the material's own. Those points omit Γ, so they can overstate even the slab's gap, and serve only to compare states. Where a molecule has no bound empty level, its LUMO is a state of its box. The dipole is the whole cell's, and is positive where its positive end is on top.", "in_order": [{"state": "the surface before the step", "is": "a minimum", "lengths_Å": {"Ge50–H74": 1.54}, "stiff_vibrations_per_cm": [2048, 2056], "bonded_neighbours_Å": {"Ge50": "H74 1.54, Ge42 2.45, Ge47 2.45, Ge53 2.50", "H74": "Ge50 1.54"}, "loewdin_charges_e": {"Ge50": 0.1, "H74": -0.02, "mean of all atoms": 0.03}, "gap_eV": {"r²SCAN+rVV10": 1.39, "HSE06-D3(BJ)": 1.79}, "band_edges_from_the_vacuum_eV": {"r²SCAN+rVV10": {"highest_filled": -4.93, "lowest_empty": -3.54}, "HSE06-D3(BJ)": {"highest_filled": -5.11, "lowest_empty": -3.32}}, "dipole_e_Å": -0.01}, {"state": "the arriving gas", "is": "a molecule of SnC₈H₂₄N₄", "lengths_Å": {"Sn81–N83": 2.03}, "bonded_neighbours_Å": {"Sn81": "N101 2.03, N83 2.03, N110 2.03, N92 2.03", "N83": "C82 1.45, C84 1.45, Sn81 2.03"}, "loewdin_charges_e": {"Sn81": 1.45, "N83": -0.48, "mean of all atoms": 0.04}, "homo_lumo_gap_eV": {"r²SCAN+rVV10": 3.89, "HSE06-D3(BJ)": 4.82}}, {"state": "the adsorbed complex", "is": "a minimum off the path, the lowest that was found with the gas whole, which may lie at another site", "energy_eV": -0.72, "lengths_Å": {"Sn81–N83": 2.03, "N92–H74": 2.37, "H90–Ge44": 3.07}, "bonded_neighbours_Å": {"Ge44": "Ge36 2.45, Ge52 2.45, Ge51 2.45, Ge39 2.48", "H74": "Ge50 1.54", "Sn81": "N83 2.03, N101 2.03, N92 2.03, N110 2.03", "N83": "C84 1.45, C82 1.45, Sn81 2.03", "H90": "C84 1.10", "N92": "C93 1.45, C91 1.45, Sn81 2.03"}, "loewdin_charges_e": {"Ge44": 0.0, "H74": -0.02, "Sn81": 1.44, "N83": -0.47, "H90": 0.14, "N92": -0.47, "mean of all atoms": 0.03}, "gap_eV": {"r²SCAN+rVV10": 1.38, "HSE06-D3(BJ)": 1.78}, "dipole_e_Å": 0.16}, {"state": "the path's start", "is": "a minimum", "energy_eV": -0.62, "lengths_Å": {"Ge50–N83": 3.79, "Sn81–H74": 3.35, "Ge50–H74": 1.54, "Sn81–N83": 2.03}}, {"state": "the saddle", "is": "a saddle", "energy_eV": 0.08, "lengths_Å": {"Ge50–N83": 2.54, "Sn81–H74": 2.36, "Ge50–H74": 1.6, "Sn81–N83": 2.12}, "angles_deg": {"H74–Ge50–N83": 68, "Sn81–N83–Ge50": 100, "Ge50–H74–Sn81": 127, "N83–Sn81–H74": 66}, "imaginary_wavenumber_per_cm": 40, "bonded_neighbours_Å": {"Ge50": "H74 1.60, Ge47 2.51, Ge53 2.51, Ge42 2.56", "H74": "Ge50 1.60", "Sn81": "N101 2.03, N110 2.04, N92 2.04, N83 2.12", "N83": "C84 1.47, C82 1.47, Sn81 2.12"}, "loewdin_charges_e": {"Ge50": 0.19, "H74": -0.12, "Sn81": 1.41, "N83": -0.41, "mean of all atoms": 0.03}, "gap_eV": {"r²SCAN+rVV10": 1.29, "HSE06-D3(BJ)": 1.69}, "dipole_e_Å": 0.24}, {"state": "the path's end", "is": "a minimum", "energy_eV": -0.7, "lengths_Å": {"Ge50–N83": 1.89, "Sn81–H74": 1.72, "Ge50–H74": 3.31, "Sn81–N83": 3.19}, "bonded_neighbours_Å": {"Ge50": "N83 1.89, Ge47 2.47, Ge42 2.47, Ge53 2.50", "H74": "Sn81 1.72", "Sn81": "H74 1.72, N101 2.02, N92 2.04, N110 2.04", "N83": "C82 1.46, C84 1.46, Ge50 1.89"}, "loewdin_charges_e": {"Ge50": 0.36, "H74": -0.14, "Sn81": 1.24, "N83": -0.39, "mean of all atoms": 0.03}, "gap_eV": {"r²SCAN+rVV10": 1.05, "HSE06-D3(BJ)": 1.76}, "dipole_e_Å": -0.06}, {"state": "the surface after the step", "is": "a minimum", "lengths_Å": {"Ge50–N83": 1.86}, "bonded_neighbours_Å": {"Ge50": "N83 1.86, Ge47 2.45, Ge42 2.48, Ge53 2.50", "N83": "C82 1.45, C84 1.45, Ge50 1.86"}, "loewdin_charges_e": {"Ge50": 0.39, "N83": -0.39, "mean of all atoms": 0.03}, "gap_eV": {"r²SCAN+rVV10": 1.36, "HSE06-D3(BJ)": 1.77}, "band_edges_from_the_vacuum_eV": {"r²SCAN+rVV10": {"highest_filled": -4.73, "lowest_empty": -3.36}, "HSE06-D3(BJ)": {"highest_filled": -4.94, "lowest_empty": -3.16}}, "dipole_e_Å": 0.11}, {"state": "the leaving gas", "is": "a molecule of SnC₆H₁₉N₃", "lengths_Å": {"Sn81–H74": 1.72}, "stiff_vibrations_per_cm": [1881], "bonded_neighbours_Å": {"H74": "Sn81 1.72", "Sn81": "H74 1.72, N101 2.02, N110 2.03, N92 2.03"}, "loewdin_charges_e": {"H74": -0.14, "Sn81": 1.27, "mean of all atoms": 0.04}, "homo_lumo_gap_eV": {"r²SCAN+rVV10": 4.21, "HSE06-D3(BJ)": 4.79}}]}, "structures": {"about": "Positions in Å of the reacting groups and the atoms that hold them, with the vacuum along +z. The slab is periodic in its plane, so two bonded atoms may be printed a cell apart. The minima and saddles are r²SCAN+rVV10's.", "the path's start": "Ge42 7.16 7.00 14.00; Ge47 9.99 9.81 14.02; Ge50 9.03 7.94 15.27; Ge53 10.79 6.17 15.24; H74 8.67 8.31 16.72; Sn81 8.89 9.58 19.82; C82 6.44 8.53 18.35; N83 7.76 8.21 18.83; C84 8.01 6.79 18.95; H85 5.66 8.03 18.94; H86 6.31 8.21 17.30; H87 6.25 9.60 18.39; H88 8.97 6.60 19.43; H89 8.04 6.32 17.95; H90 7.23 6.28 19.53; C91 11.77 9.57 20.58; N92 10.77 8.80 19.87; C93 11.30 8.20 18.66; H94 11.33 10.06 21.45; H95 12.24 10.35 19.95; H96 12.58 8.91 20.92; H97 12.11 7.49 18.91; H98 10.53 7.65 18.12; H99 11.74 8.94 17.96; C100 7.27 10.64 22.10; N101 8.52 9.99 21.78; C102 8.87 8.97 22.75; H103 7.36 11.18 23.05; H104 7.00 11.37 21.33; H105 6.43 9.94 22.21; H106 9.05 9.44 23.73; H107 9.79 8.46 22.46; H108 8.08 8.22 22.89; C109 8.32 11.43 17.48; N110 8.46 11.34 18.92; C111 8.96 12.57 19.50; H112 7.99 10.48 17.05; H113 9.26 11.72 16.98; H114 7.57 12.19 17.22; H115 9.10 12.46 20.57; H116 8.25 13.39 19.33; H117 9.93 12.88 19.06", "the saddle": "Ge42 7.16 7.05 14.18; Ge47 9.97 9.75 13.98; Ge50 9.13 7.97 15.53; Ge53 10.83 6.13 15.29; H74 9.72 8.85 16.73; Sn81 8.90 8.95 18.95; C82 6.47 7.93 17.71; N83 7.89 7.57 17.71; C84 8.11 6.21 18.21; H85 6.00 7.75 18.69; H86 5.92 7.34 16.97; H87 6.35 8.99 17.45; H88 9.18 6.01 18.30; H89 7.68 5.47 17.52; H90 7.64 6.05 19.19; C91 11.25 9.02 20.76; N92 10.77 8.37 19.54; C93 11.85 8.23 18.58; H94 10.43 9.19 21.45; H95 11.75 9.98 20.56; H96 11.99 8.37 21.25; H97 12.62 7.56 18.99; H98 11.50 7.79 17.65; H99 12.34 9.19 18.34; C100 6.73 9.49 21.02; N101 7.96 8.79 20.74; C102 8.19 7.67 21.62; H103 6.75 9.94 22.03; H104 6.57 10.29 20.30; H105 5.85 8.82 20.99; H106 8.29 8.00 22.67; H107 9.10 7.15 21.35; H108 7.36 6.94 21.60; C109 8.28 11.30 17.10; N110 8.36 10.85 18.47; C111 8.89 11.88 19.34; H112 7.86 10.52 16.45; H113 9.25 11.61 16.67; H114 7.61 12.16 17.04; H115 8.94 11.53 20.37; H116 8.24 12.76 19.31; H117 9.90 12.22 19.04", "the path's end": "Ge42 7.16 7.00 13.99; Ge47 9.99 9.82 14.06; Ge50 9.04 7.91 15.32; Ge53 10.82 6.16 15.27; H74 11.20 8.71 17.70; Sn81 10.58 9.75 18.91; C82 7.10 8.82 17.10; N83 8.45 8.25 17.08; C84 8.52 7.07 17.94; H85 6.90 9.24 18.08; H86 6.32 8.07 16.87; H87 7.01 9.63 16.37; H88 9.56 6.75 18.05; H89 7.93 6.22 17.56; H90 8.14 7.33 18.93; C91 12.22 11.04 21.14; N92 12.29 10.37 19.86; C93 13.44 10.78 19.09; H94 11.33 10.71 21.68; H95 12.20 12.14 21.06; H96 13.10 10.78 21.75; H97 14.37 10.54 19.63; H98 13.48 10.24 18.14; H99 13.46 11.86 18.87; C100 8.27 9.25 20.86; N101 9.63 8.95 20.50; C102 10.17 7.81 21.19; H103 8.19 9.51 21.92; H104 7.90 10.10 20.27; H105 7.58 8.40 20.69; H106 10.13 7.95 22.28; H107 11.23 7.66 20.93; H108 9.63 6.88 20.96; C109 8.90 11.63 17.15; N110 9.32 11.30 18.48; C111 9.48 12.48 19.30; H112 8.87 10.74 16.52; H113 9.55 12.37 16.65; H114 7.89 12.07 17.17; H115 9.73 12.21 20.33; H116 8.54 13.05 19.33; H117 10.26 13.17 18.93"}, "run_times": ["search for the step's paths with the learned potential PET-MAD and D3(BJ), 2 runs (117 atoms): 14,858 to 16,707 s each on 16 vCPUs (AMD EPYC).", "first guesses at the step's saddles with the learned potential PET-MAD and D3(BJ), 2 runs (117 atoms): 546 to 698 s each on 16 vCPUs (AMD EPYC).", "searches for saddles and their ends with a learned potential, and not DFT, 6 runs (117 atoms): 4 to 775 s each on one shared H100.", "turning groups about their bonds, with no energies, 2 runs: 3 s each on 4 vCPUs (Intel Xeon).", "relaxations with a learned potential, and not DFT, 3 runs (88 to 117 atoms): 11 to 25 s each on one shared H100.", "checks of the proposed structures with the learned potential PET-MAD and D3(BJ), 3 runs (117 atoms): 158 to 515 s each on 8 vCPUs (AMD EPYC, Intel Xeon).", "r²SCAN+rVV10 relaxation in our DFT code, with the learned potential PET-MAD choosing the steps, 14 runs (80 to 117 atoms): 62 to 501 s each on 16 vCPUs (AMD EPYC, Intel Xeon).", "r²SCAN+rVV10 single point in our DFT code, with a search for lower electronic states, 17 runs (80 to 117 atoms): 122 to 397 s each on 16 vCPUs (AMD EPYC, AMD EPYC 9755, Intel Xeon, Intel Xeon 6975P-C).", "r²SCAN+rVV10 relaxation of a molecule in our DFT code, with the learned potential PET-MAD choosing the steps, 3 runs (29 to 37 atoms): 39 to 61 s each on 16 vCPUs (AMD EPYC, Intel Xeon).", "r²SCAN+rVV10 single point of a molecule in our DFT code, with a search for lower electronic states, 3 runs (29 to 37 atoms): 26 to 43 s each on 16 vCPUs (AMD EPYC).", "r²SCAN+rVV10 search for saddles and their ends in our DFT code, with the learned potential PET-MAD choosing the steps, 2 runs (117 atoms): 2,049 to 15,790 s each on 16 vCPUs (AMD EPYC).", "search for the lowest product with the learned potential PET-MAD and D3(BJ) (117 atoms): 367 s on 16 vCPUs (Intel Xeon).", "rev-vdW-DF2 single point of a molecule in our DFT code, with a search for lower electronic states, 3 runs (29 to 37 atoms): 21 to 38 s each on 16 vCPUs (AMD EPYC, Intel Xeon).", "RPBE single point of a molecule in our DFT code, with a search for lower electronic states, 3 runs (29 to 37 atoms): 13 to 22 s each on 16 vCPUs (AMD EPYC, Intel Xeon).", "HSE06-D3(BJ) single point of a molecule in our DFT code, with a search for lower electronic states (37 atoms): 11 s on one H200.", "ωB97M-V single point of a molecule in our DFT code, with a search for lower electronic states, 2 runs (29 to 37 atoms): 15 to 24 s each on one H100.", "HSE06-D3(BJ) single point of a molecule in our DFT code, with a search for lower electronic states, 2 runs (29 atoms): 11 to 12 s each on one H100.", "rev-vdW-DF2 single point in our DFT code, with a search for lower electronic states, 3 runs (80 to 117 atoms): 84 to 130 s each on 16 vCPUs (AMD EPYC, Intel Xeon, Intel Xeon 6975P-C).", "RPBE single point in our DFT code, with a search for lower electronic states, 3 runs (80 to 117 atoms): 105 to 203 s each on 16 vCPUs (AMD EPYC, AMD EPYC 9755, Intel Xeon).", "HSE06-D3(BJ) single point in our DFT code, with a search for lower electronic states (80 atoms): 20 s on one H200.", "ωB97M-V single point in our DFT code, with a search for lower electronic states, 3 runs (80 to 117 atoms): 57 to 75 s each on one H100.", "HSE06-D3(BJ) single point in our DFT code, with a search for lower electronic states, 2 runs (88 to 117 atoms): 25 to 27 s each on one H100.", "r²SCAN+rVV10 force constants by finite differences in our DFT code, 11 runs (29 to 117 atoms): 149 to 3,783 s each on 16 vCPUs (AMD EPYC, AMD EPYC 9755, Intel Xeon).", "rev-vdW-DF2 single points on 4 structures in our DFT code, with a search for lower electronic states (117 atoms): 463 s on 16 vCPUs (AMD EPYC).", "RPBE single points on 4 structures in our DFT code, with a search for lower electronic states (117 atoms): 605 s on 16 vCPUs (Intel Xeon).", "HSE06-D3(BJ) single points on 4 structures in our DFT code, with a search for lower electronic states (117 atoms): 142 s on one H100.", "single points of a molecule or a capped cluster in HSE06-D3(BJ), ωB97M-V, r²SCAN+rVV10, in a triple-zeta basis, in our DFT code, 4 runs (14 to 37 atoms): 14 to 55 s each on 8 vCPUs (AMD EPYC, Intel Xeon).", "single points of a molecule or a capped cluster in HSE06-D3(BJ), ωB97M-V, r²SCAN+rVV10, in a triple-zeta basis, in our DFT code, 3 runs (51 atoms): 58 to 143 s each on 16 vCPUs (AMD EPYC, Intel Xeon, Intel Xeon Platinum 8488C)."]}